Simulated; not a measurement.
{"formula": "EuIrGe3", "space_group": "I4mm", "property": "the thermal expansion, the Grüneisen parameter, and the volume and bulk modulus when warm", "method": {"name": "quasi-harmonic phonons, starting from the crystal as relaxed in r²SCAN", "program": "The DFT code; the learned potential PET-OMat", "settings": {"functional": "PBEsol", "axes": false}, "run_in": "PBEsol", "by_quantity": ["bulk modulus: PBEsol, Reuss's bound at 300 K, on the crystal relaxed again in that", "Grüneisen parameter: PBEsol, quasi-harmonic to first order, at 300 K, on the crystal relaxed again in that", "heat capacity: PBEsol, quasi-harmonic to first order, at constant pressure, with the electrons' part, if any, at 300 K, on the crystal relaxed again in that", "linear thermal expansion: PBEsol, quasi-harmonic to first order, at 300 K, on the crystal relaxed again in that; a mean over directions", "mean linear thermal expansion: PBEsol, quasi-harmonic to first order, on the crystal relaxed again in that; a mean over directions"], "in_general": "Phonons at a few wavevectors are calculated with the crystal pulled and pushed, after relaxing it in the chosen functional. Grüneisen's relation gives the expansion, at the volume of 0 K. Further anharmonicity and magnetic disorder are left out. For 50 simple crystals at 300 K, PBEsol and r²SCAN were typically 5–10% off measurement, and one time in ten a quarter off (Adachi, 2009; Corruccini and Gniewek, 1961; others). The DFT code gives the forces and stresses. Our own scripts take the compliance and the phonons by finite differences, and sum over the modes. Learned potentials, on structures that they relaxed, usually guide the choice of wavevectors and swelling.", "caveats": ["Learned potentials only chose its wavevectors and screened its stability.", "Here the full approximation takes each frequency as a straight line in the strain. In our test on seven cubic crystals, a fifth to a third of its rise over the first-order value came from that simplification.", "This first-order formula was chosen here over the full quasi-harmonic one because it matched measured expansions better, and this crystal may have been among those compared."]}, "values": {"mean_linear_thermal_expansion_at_300_K_by_PBEsol_in_10⁻⁶/K": 10.4, "mean_linear_thermal_expansion_from_300_to_1000_K_by_PBEsol_in_10⁻⁶/K": 10.8, "mean_Grüneisen_parameter_at_300_K_by_PBEsol": 1.55, "thermal_pressure_coefficient_at_300_K_by_PBEsol_in_MPa/K": 3.22, "Reuss_bulk_modulus_at_300_K_by_PBEsol_in_GPa": "100.5 (and 104.9 at 0 K without vibrations)", "heat_capacity_at_constant_pressure_at_300_K_by_PBEsol_in_J/(K·mol_of_atoms)": 24.6, "volume_at_300_K_with_vibrations_by_PBEsol_in_Å³_per_atom": "19.45 (and 19.25 without them)", "mean_linear_thermal_expansion_at_300_K_in_the_full_quasi-harmonic_approximation_by_PBEsol_in_10⁻⁶/K": 11.0, "share_of_the_positive_part_of_the_expansion_at_300_K_that_modes_with_a_negative_Grüneisen_parameter_cancel_by_PBEsol_in_%": 0}, "structure": {"cell": {"a": 4.426, "c": 10.055}, "sites": [["Eu", "2a", 0, 0, 0], ["Ir", "2a", 0, 0, 0.346], ["Ge", "2a", 0, 0, 0.5831], ["Ge", "4b", 0, 0.5, 0.2414]], "relaxed_in": "r²SCAN", "starting_structure": "a calculated one from the Materials Project"}, "notes_on_the_results": {"notes": ["Thermal expansion, quasi-harmonic to first order, in the DFT code with PBEsol, after relaxing the crystal again in that method, to 19.25 Å³ per atom. Its largest moment there is 6.67 μB, where r²SCAN gave 6.75. The phonons are frozen waves at 2 special wavevectors, in supercells of up to 20 atoms, with the crystal pulled and pushed by up to 0.8%. The wavevectors were chosen by the learned potential PET-OMat, which gives 10.6 × 10⁻⁶/K for the mean coefficient, on a structure that the potential relaxed and DFT didn't. In our tests such a set typically missed a denser one's mean coefficient by 1%, and one time in ten by 4%.", "At 300 K the mean linear coefficient is 10.4 × 10⁻⁶/K. The mean coefficient is 7.5 at 100 K, 9.8 at 200 K, 10.6 at 400 K, 10.8 at 500 K, 10.9 at 700 K, 11.0 at 1000 K and 11.1 at 1300 K, and averages 10.8 from 300 to 1000 K. The modes and the stiffness are kept as at 0 K, so a real crystal's coefficient usually rises further when hot.", "At 300 K the coefficient is the mean Grüneisen parameter, 1.55, times the heat capacity, 2.08 J/(K cm³), over three times the bulk modulus, 103.4 GPa by Reuss's bound, all at the volume that zero-point motion gives at 0 K. The first two multiply to the thermal pressure coefficient, by which the pressure rises at fixed volume: 3.22 MPa/K. The full quasi-harmonic approximation, which lets the crystal soften as it swells, gives 11.0 × 10⁻⁶/K, which is no surer. Here the full approximation takes each frequency as a straight line in the strain. In our test on seven cubic crystals, a fifth to a third of its rise over the first-order value came from that simplification.", "The lowest third of the modes, at 76 cm⁻¹ on average and with 51% of their kinetic energy on Eu, have a Grüneisen parameter of 1.46, and add 3.3 × 10⁻⁶/K to the mean coefficient. For the middle third (126 cm⁻¹, 70% on Ge) those are 1.48 and 3.3, and for the highest (225 cm⁻¹, 81% on Ge) 1.77 and 3.7. In our test, a finer set of wavevectors typically moved such a parameter by under 0.1, but by up to 0.4, and a frequency by up to 6%. The electrons add 0.1 × 10⁻⁶/K to the mean coefficient. No mode at these wavevectors has a negative Grüneisen parameter.", "Zero-point motion changes the static crystal's volume by +0.35%, and warming to 300 K by a further +0.68%, which makes 19.45 Å³ per atom. That takes the bulk modulus from the static crystal's 104.9 GPa to 100.5. The heat capacity at 300 K is 24.3 J/(K·mol of atoms) at constant volume, and 24.6 at constant pressure. Of each, 0.4 is the electrons'.", "The calculated modes' frequencies follow, in cm⁻¹ at the volume of 0 K, with each one's Grüneisen parameter under an even pressure in brackets. At q = (1/4, 0, 3/4), which stands for 50.0% of the zone: 59 (1.18), 62 (0.53), 76 (2.03), 80 (1.88), 89 (1.90), 99 (0.65), 107 (1.19), 119 (1.51), 144 (1.79), 152 (2.41), 168 (2.01), 183 (1.59), 251 (1.66), 261 (1.62), 262 (1.65). At q = (1/2, 1/4, 1/4), which stands for 50.0% of the zone: 71 (1.26), 74 (1.48), 78 (1.74), 81 (1.24), 88 (1.38), 92 (1.21), 110 (0.82), 137 (1.55), 146 (1.55), 155 (2.17), 180 (2.16), 186 (2.06), 235 (1.58), 250 (1.76), 273 (1.55). Here q is in the reciprocal axes of the conventional cell.", "In DFT the crystal is stable at the wavevectors that were calculated, near the volume that zero-point motion gives it, and hasn't been tested elsewhere. The electrons are smeared by 0.25 eV, which can hide an instability that comes from states near the Fermi level. The crystal is stable throughout the zone in the learned potential PET-OMat, on a structure that the potential relaxed and DFT didn't. Left out are defects, melting and other changes of phase, and any anharmonicity beyond the modes' shift with strain. The spins keep their order at 0 K, so what its loss does to the volume, which makes Invar and other magnets shrink, is left out too. Eu keeps one valence at every temperature here, though in some real metals that changes, and the volume with it."], "on_the_method": {"caveats": ["The wavevectors were chosen by the learned potential PET-OMat, which gives 10.6 × 10⁻⁶/K for the mean coefficient, on a structure that the potential relaxed and DFT didn't. In our tests such a set typically missed a denser one's mean coefficient by 1%, and one time in ten by 4%.", "For the middle third (126 cm⁻¹, 70% on Ge) those are 1.48 and 3.3, and for the highest (225 cm⁻¹, 81% on Ge) 1.77 and 3.7. In our test, a finer set of wavevectors typically moved such a parameter by under 0.1, but by up to 0.4, and a frequency by up to 6%."]}}, "run_times": {"this_calculation": ["PBEsol single point (10 atoms, 64 k-points, spin-polarised): 15 s on 4 vCPUs (Intel Xeon).", "PBEsol single point, 79 runs (spin-polarised): from 17 s (10 atoms, 480 k-points) to 1.7 min (20 atoms, 96 k-points, 535 eV cutoff) on 16 vCPUs, summing to 62 min.", "PBEsol relaxation (10 atoms, 240 k-points, spin-polarised, 5 steps): 14 s on 16 vCPUs (AMD EPYC).", "The learned potential PET-OMat, relaxation, and quasi-harmonic phonons in supercells (5-atom unit cell): 35 s on 4 vCPUs (AMD EPYC).", "Together these used 17 vCPU-hours."]}}